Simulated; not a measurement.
{"formula": "KHC2O4", "space_group": "P2_1/c", "property": "orbital make-up of the electronic states", "method": {"name": "r²SCAN+rVV10, with Löwdin's projections of the states", "program": "our DFT code", "known_error": "In our tests on 61 crystals, our DFT code and VASP agreed within 0.05 eV on a centre and 1 point on a share nine times in ten, but another choice of orbitals often changes a share by 10 to 60% of itself, and typically moves a centre by 0.1 eV, or by 0.3 for an early metal's d and 0.7 for a metal's p."}, "notes": ["Our DFT code projects the states on free atoms' orbitals, made orthogonal by Löwdin's method, and our own script averages over energy, so counts and shares are approximate.", "A shell's centre is the mean energy of the middle 80% of its filled states, over all its element's atoms, and its marks are the means around their 10% and 90% points. Its count includes its share of the bonds, so a formally empty shell has one too.", "Energies are from the valence-band top, and states are counted down to −12 eV, or −17 for K 3p. A shell may have gaps between its marks, so its centre is a mean and needn't be a level. Weight in a distant band can pull a mark far out, and the centre too.", "The shares of the highest filled and the lowest empty state are means over any states that are degenerate with them. Those within 0.3 eV can differ, since a flatter band nearby can outweigh that state.", "The rest of the states lies in shells that aren't named, such as most elements' outer s, or in no orbital, as between the atoms. Most metals' empty p shells aren't projected on, so their neighbours' counts and shares take in part of that weight.", "The remaining notes are on the crystal's structure and ground state.", "The gap in r²SCAN+rVV10 is typically 20 to 30% too narrow, by our tests."], "caution": "Some of these results are doubtful; see the notes after them.", "structure": {"cell": {"a": 4.243, "b": 12.938, "c": 7.086, "beta": 98.37}, "sites": [["K", "4e", 0.2145, 0.0666, 0.2623], ["H", "4e", 0.1411, 0.7243, 0.9818], ["C", "4e", 0.3052, 0.155, 0.7189], ["C", "4e", 0.4125, 0.6748, 0.6198], ["O", "4e", 0.1359, 0.2326, 0.6657], ["O", "4e", 0.2709, 0.6025, 0.5348], ["O", "4e", 0.2713, 0.0652, 0.6572], ["O", "4e", 0.3437, 0.7277, 0.0864]], "relaxed_in": "r²SCAN+rVV10", "starting_structure": "a calculated one from the Materials Project"}, "values": {"filled_shells": {"K 3p": {"electrons_per_atom": 6.0, "centre_eV": -11.0, "lower_mark_eV": -11.1, "upper_mark_eV": -10.9}, "H 1s": {"electrons_per_atom": 0.4, "centre_eV": -8.26, "lower_mark_eV": -11.6, "upper_mark_eV": -3.0}, "C 2p": {"electrons_per_atom": 1.9, "centre_eV": -6.34, "lower_mark_eV": -11.2, "upper_mark_eV": -3.0}, "O 2p": {"electrons_per_atom": 4.7, "centre_eV": -3.39, "lower_mark_eV": -7.6, "upper_mark_eV": -0.5}}, "shares_within_0.3_eV_of_the_valence_band_top_percent": {"O 2p": 84, "C 2p": 8, "the rest": 8}, "shares_within_0.3_eV_of_the_conduction_band_bottom_percent": {"C 2p": 48, "O 2p": 46, "the rest": 6}, "shares_of_the_highest_filled_state_percent": {"O 2p": 83, "C 2p": 9, "the rest": 8}, "shares_of_the_lowest_empty_state_percent": {"C 2p": 48, "O 2p": 46, "the rest": 6}}, "ground_state": {"method": "r²SCAN+rVV10", "program": "our DFT code", "energy_above_hull_meV_per_atom": 82, "magnetic_order": "none"}, "notes_on_the_results": {"notes": ["What a shell has below the lowest energy that is counted, as in the 2s bands of N, O and F, is left out, so its count can be short. That limit may run through a band here, so the marks and centres of H 1s and C 2p may depend on it.", "The highest energy at which K 3p holds most of the states is −10.85 eV, with no empty range between that and the next filled states."]}, "run_times": {"this_property": ["Our DFT code, r²SCAN+rVV10 single point with density of states (32 atoms, 72 k-points, 520-point k-mesh for the density of states): 52 s on 16 vCPUs (AMD EPYC)."]}}